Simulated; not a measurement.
{"formula": "BaCo2P2", "space_group": "P3_221", "property": "Bader charges", "method": {"name": "r²SCAN, with Bader's analysis of the density", "program": "our DFT code", "known_error": "In our tests on over 100 crystals, our DFT code's and VASP's mean charges of an element differed by 0.01 e in the median, and by about 0.3 e at most, in perchlorates, where our DFT code's match a calculation with all the electrons."}, "notes": ["Sites are numbered by element in the order of the structure's list, and are given only where an element's atoms differ by 0.05 e or more.", "A Bader charge is not an oxidation state: in a salt it's usually smaller, and in an alloy it also counts how the atoms share the space.", "Our own script averages the atoms' charges, and gives any maximum of the density on a bond between two like atoms of a non-metal or metalloid to those atoms.", "The remaining notes are on the crystal's structure and ground state.", "r²SCAN puts the magnetic metals Cr, Fe and Co too low in energy beside many of their compounds, so one that has been made can seem unstable, most of all where that element is among its competing phases."], "caution": "The crystal's structure or ground state is in some doubt; see the notes after the results.", "values": {"mean_charges_e": {"Ba": 1.24, "Co": 0.1, "P": -0.73}, "charges_of_unlike_sites_e": {"Co1": 0.13, "Co2": 0.08}, "mean_basin_volumes_Å3": {"Ba": 22.9, "Co": 13.3, "P": 18.8}}, "structure": {"cell": {"a": 6.596, "c": 6.944}, "sites": [["Ba", "3a", 0.4055, 0, "2/3"], ["Co", "3a", 0.8822, 0, "2/3"], ["Co", "3b", 0.4871, 0, "1/6"], ["P", "6c", 0.1317, 0.7943, 0.0429]], "relaxed_in": "r²SCAN", "starting_structure": "a guess, made by putting other elements into a known structure and scaling its cell"}, "ground_state": {"method": "r²SCAN", "program": "our DFT code", "energy_above_hull_meV_per_atom": 236, "magnetic_order": "none"}, "notes_on_the_results": {"notes": ["The remaining notes are on the crystal's structure and ground state.", "The crystal lies 236 meV per atom above another structure of this formula, one built by analogy with a form of BaNi₂P₂, in space group I4/mmm.", "In r²SCAN, a gap as narrow as this crystal's is often half the real one, or less."]}, "run_times": {"this_property": ["Our DFT code, r²SCAN single point with Bader charges (15 atoms, 180 k-points): 65 s on 4 vCPUs (Intel Xeon)."]}}